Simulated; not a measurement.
{"material": "amorphous SiO₂/largely crystalline HfO₂ with an oxide layer of 75% V and 25% Dy", "family": "dipole layers between amorphous silica and largely crystalline hafnia", "design": {"dopant": "V", "codopant": "Dy", "share": 25}, "added_cations_1e14_per_cm2": {"Dy": 1.81, "V": 5.44}, "method": "Learned potentials made this structure. NEP89 quenched the two films, and PET-MAD relaxed them, and then, with every mass set to 25 u, melted the middle of the stack at 5000 K, held it at 3200 K for 4.5 ps, cooled it to 1400 K in 9 ps and then to 100 K, and relaxed it. r²SCAN in our DFT code at 500 eV (PAW, Γ point, dipole correction) then relaxed it for up to 12 steps, towards 0.12 eV/Å. Atoms tagged 0 stayed where the potentials put them, and those tagged 2 moved as one body. The undoped stacks' and crystalline oxides' values were calculated beforehand in our DFT code, with the same PAW files. A threshold shift is the vacuum step of a blank, which is the same stack with a layer of HfO₂, less this stack's. The learned potential is poor for open 4f shells, so it melted Y in place of Dy, and only the DFT relaxation tells the two apart. There Dy is trivalent, with its 4f electrons held in the core, so their levels are left out of the gap.", "check_against_measurements": "This method missed its check: for six elements, differences between mean shifts were 0.32 V off, where 0.25 was allowed and predicting no change gives 0.44. That supports a large change's direction, and not its size. The other quantities are unchecked. Measured with Dy alone, in other stacks: about −0.25 V from a 1 nm cap, of which an unknown share reached the interface (Van Elshocht et al., Journal of Vacuum Science and Technology B 27, 209, 2009). No measured shift was compared for V.", "limits": "There is no silicon channel, gate metal or fixed charge, and the layer was put at the interface by hand. The potentials have no explicit long-range electrostatics. PET-MAD's energies favour large dipoles more than r²SCAN's do, so it probably exaggerates differences between layers. The slab's free faces can set its gap. The melt's height is fixed by an assumed volume for each oxide, which the added thickness mostly repeats.", "note": "This is one small glass. Its step scatters from glass to glass by 0.6 to 1.2 V, depending on the layer, so only the mean of many is a prediction. A state's shares are as our DFT code divides it among the atoms, and another division would give other shares.", "caution": "Some of these results are doubtful; see the notes after them.", "zero_of_the_shifts": "The blank only adds HfO₂ to HfO₂, which should shift nothing, yet its vacuum step lies 0.26 ± 0.05 V from that of the stack with no layer, for an unknown cause. So the zero of these shifts is unsure by about that much, and those from the blank were mostly more negative than the measured ones. This layer's mean shift is negative from the blank and positive from the stack with no layer, so the calculation doesn't show which way it moves a threshold.", "threshold_shift_of_all_cells_V": {"mean": -0.246, "standard_error": 0.07, "cells": 124, "mean_from_the_stack_with_no_layer": 0.017}, "r2SCAN": {"vacuum_step_hafnia_less_silica_eV": -0.681, "slab_gap_eV": 1.622, "highest_filled_state_shares": {"O": 0.96, "Si": 0.0, "Hf": 0.04, "Dy": 0.0, "V": 0.0}, "lowest_empty_state_shares": {"O": 0.28, "Si": 0.01, "Hf": 0.01, "Dy": 0.0, "V": 0.69}, "threshold_shift_V": -0.911, "largest_force_left_eV_per_angstrom": 0.091, "dopants": {"Dy": {"effective_coordination_number": 4.71, "oxygen_bond_angstrom": 2.214, "share_of_its_oxygens_on_Si": 0.2, "share_of_its_oxygens_on_Hf": 0.7}, "V": {"effective_coordination_number": 3.8, "oxygen_bond_angstrom": 1.708, "share_of_its_oxygens_on_Si": 0.18, "share_of_its_oxygens_on_Hf": 0.59}}, "Si_O_Si_bridges": 44, "oxygens_on_one_Si": 8, "O_O_bonds": 0}, "structure_from_the_learned_potentials": {"cell_angstrom": [10.5, 10.5, 30.0], "elements": "O O O Si O O Si O O Si Si Si O O Si Si O Si O Si O Si Si Si O O Si O Si O O O Si Si O O Si O O Si O O Si O O O O O O O O O O Si O Si Si O O Si O O O O O O O O Si O O O O O O O Hf Hf Hf Hf Hf Hf O Hf O Hf O O O O Hf O Hf O O O Hf O O Hf O O O O O O Hf Hf O O O O Hf Hf O O O O O O O O O O Hf O O O O O Hf Hf Hf Hf O Hf O Hf O O O O O Hf O O O O Dy O O O V O V O O V Dy O O O O O O O V O V V", "tags": "10010000100000111011110111110010001010000100001011110011000110000111010121122221211111121222112222112211111121212121211121222121221122221212122111111111111111111111111111", "positions_angstrom": [[3.231, 8.81, 12.545], [1.394, 6.51, 7.489], [8.62, 4.161, 5.232], [9.839, 7.461, 11.07], [8.257, 10.079, 8.772], [5.277, 7.773, 5.704], [3.845, 8.242, 6.272], [9.301, 0.424, 6.67], [4.819, 8.339, 10.261], [4.896, 7.31, 8.982], [1.675, 0.043, 8.857], [8.517, 4.153, 8.36], [9.757, 8.275, 7.403], [2.667, 0.768, 7.82], [8.366, 9.916, 10.377], [9.545, 4.485, 12.145], [3.065, 4.487, 11.296], [6.628, 7.547, 6.557], [4.479, 5.885, 9.612], [3.345, 1.263, 10.993], [3.913, 2.189, 9.841], [6.029, 0.021, 12.23], [4.367, 3.67, 6.274], [4.604, 8.14, 11.861], [0.267, 8.318, 12.043], [9.39, 6.017, 11.679], [7.094, 3.807, 10.697], [3.408, 4.752, 15.64], [2.022, 5.938, 6.107], [6.277, 7.185, 8.124], [9.567, 0.251, 10.984], [3.202, 4.806, 6.14], [3.911, 0.792, 6.81], [8.727, 9.536, 7.321], [6.461, 2.637, 9.723], [3.847, 7.892, 7.875], [2.11, 3.916, 15.189], [3.892, 2.138, 5.852], [4.679, 3.568, 7.864], [0.535, 7.675, 8.21], [0.061, 2.708, 6.401], [5.796, 4.471, 11.394], [7.195, 4.681, 5.902], [7.486, 8.92, 6.49], [1.434, 8.998, 8.453], [0.747, 5.16, 5.39], [6.502, 0.891, 13.516], [3.81, 9.864, 6.029], [8.477, 8.32, 10.722], [10.427, 1.174, 13.923], [5.765, 8.953, 12.643], [2.31, 2.057, 11.978], [7.202, 4.192, 7.44], [10.064, 4.243, 6.051], [9.193, 5.713, 16.523], [4.44, 5.304, 11.13], [5.148, 2.332, 8.792], [7.341, 6.294, 5.841], [0.371, 0.977, 8.656], [1.928, 3.666, 12.106], [2.275, 0.144, 10.387], [2.702, 7.331, 5.517], [9.688, 4.899, 7.503], [8.979, 2.593, 8.476], [5.714, 4.137, 5.424], [0.07, 7.1, 9.64], [0.427, 3.848, 11.523], [7.986, 4.784, 9.727], [9.943, 1.676, 7.525], [4.49, 6.562, 12.174], [5.21, 1.019, 7.806], [4.55, 0.569, 11.773], [9.933, 0.884, 24.768], [1.652, 9.835, 14.551], [7.873, 7.932, 16.842], [1.184, 3.277, 22.752], [2.936, 4.694, 23.234], [1.184, 2.031, 24.34], [8.19, 7.276, 24.343], [6.481, 3.511, 17.433], [6.436, 4.695, 23.233], [8.286, 5.594, 20.489], [0.773, 1.624, 19.998], [9.818, 3.927, 17.464], [5.565, 2.293, 16.137], [4.53, 10.381, 20.616], [4.11, 1.693, 20.274], [8.195, 8.526, 22.761], [6.398, 2.668, 19.177], [1.186, 5.805, 22.953], [9.937, 9.94, 23.246], [1.187, 8.526, 22.76], [1.062, 3.422, 20.628], [6.508, 4.745, 21.097], [9.94, 8.572, 24.723], [2.935, 8.574, 24.716], [8.185, 2.029, 24.338], [2.934, 3.327, 24.708], [4.531, 4.429, 18.593], [4.344, 6.364, 16.158], [9.934, 3.325, 24.714], [4.685, 0.556, 22.949], [3.337, 8.001, 15.322], [1.685, 6.551, 20.277], [6.499, 9.954, 21.132], [6.306, 5.27, 16.224], [5.015, 3.468, 20.336], [2.782, 5.502, 19.062], [4.687, 5.809, 22.945], [6.98, 0.038, 10.965], [6.433, 3.326, 24.704], [10.359, 1.911, 17.344], [2.933, 9.942, 23.242], [0.975, 8.257, 20.697], [2.94, 6.132, 24.762], [5.46, 7.071, 17.688], [8.187, 0.552, 22.954], [8.456, 4.696, 18.793], [7.054, 7.375, 19.938], [2.945, 4.235, 20.874], [2.935, 0.886, 24.764], [9.914, 9.822, 16.365], [1.183, 0.554, 22.955], [4.683, 3.282, 22.75], [6.435, 9.943, 23.242], [4.928, 9.28, 19.01], [6.437, 6.132, 24.761], [4.272, 6.784, 20.039], [8.191, 3.277, 22.752], [8.188, 5.805, 22.95], [8.254, 9.001, 20.589], [0.716, 1.076, 15.658], [4.684, 2.032, 24.334], [4.688, 7.278, 24.34], [9.936, 6.13, 24.766], [9.937, 4.692, 23.238], [9.484, 7.321, 20.605], [1.187, 7.277, 24.344], [9.935, 4.525, 21.124], [6.438, 8.574, 24.714], [10.006, 9.836, 21.093], [4.686, 8.531, 22.758], [6.433, 0.886, 24.762], [0.242, 0.332, 18.641], [4.202, 0.102, 14.702], [4.553, 2.731, 13.737], [9.709, 4.553, 13.76], [1.104, 4.271, 18.762], [0.582, 10.422, 12.315], [8.236, 3.532, 11.828], [1.95, 4.192, 13.607], [8.658, 10.044, 18.774], [7.232, 6.725, 15.691], [8.206, 3.153, 16.675], [5.254, 1.613, 14.603], [2.76, 6.718, 17.454], [1.695, 0.019, 17.218], [5.424, 7.642, 19.243], [1.395, 8.39, 16.718], [7.256, 0.045, 16.322], [0.513, 7.068, 15.0], [2.213, 2.361, 15.527], [8.32, 6.627, 14.403], [2.762, 9.624, 21.087], [0.709, 4.473, 15.894], [5.868, 7.41, 15.042], [8.322, 9.612, 17.023], [0.744, 8.837, 18.808], [9.954, 5.803, 14.996], [3.214, 9.308, 14.236]]}, "structure_after_r2SCAN": {"cell_angstrom": [10.5, 10.5, 30.0], "elements": "O O O Si O O Si O O Si Si Si O O Si Si O Si O Si O Si Si Si O O Si O Si O O O Si Si O O Si O O Si O O Si O O O O O O O O O O Si O Si Si O O Si O O O O O O O O Si O O O O O O O Hf Hf Hf Hf Hf Hf O Hf O Hf O O O O Hf O Hf O O O Hf O O Hf O O O O O O Hf Hf O O O O Hf Hf O O O O O O O O O O Hf O O O O O Hf Hf Hf Hf O Hf O Hf O O O O O Hf O O O O Dy O O O V O V O O V Dy O O O O O O O V O V V", "tags": "10010000100000111011110111110010001010000100001011110011000110000111010121122221211111121222112222112211111121212121211121222121221122221212122111111111111111111111111111", "positions_angstrom": [[3.263, 8.67, 12.648], [1.394, 6.51, 7.489], [8.62, 4.161, 5.232], [9.831, 7.375, 11.07], [8.257, 10.079, 8.772], [5.277, 7.773, 5.704], [3.845, 8.242, 6.272], [9.301, 0.424, 6.67], [4.793, 8.317, 10.276], [4.896, 7.31, 8.982], [1.675, 0.043, 8.857], [8.517, 4.153, 8.36], [9.757, 8.275, 7.403], [2.667, 0.768, 7.82], [8.424, 9.866, 10.38], [9.563, 4.403, 12.167], [3.079, 4.446, 11.37], [6.628, 7.547, 6.557], [4.478, 5.871, 9.612], [3.383, 1.198, 11.002], [3.941, 2.161, 9.869], [6.062, -0.071, 12.259], [4.367, 3.67, 6.274], [4.622, 8.07, 11.88], [0.265, 8.175, 12.083], [9.39, 5.928, 11.682], [7.107, 3.763, 10.684], [3.338, 4.37, 15.816], [2.022, 5.938, 6.107], [6.277, 7.185, 8.124], [9.704, 0.108, 10.952], [3.202, 4.806, 6.14], [3.911, 0.792, 6.81], [8.727, 9.536, 7.321], [6.482, 2.602, 9.697], [3.847, 7.892, 7.875], [2.053, 3.571, 15.266], [3.892, 2.138, 5.852], [4.679, 3.568, 7.864], [0.535, 7.675, 8.21], [0.061, 2.708, 6.401], [5.793, 4.398, 11.375], [7.195, 4.681, 5.902], [7.486, 8.92, 6.49], [1.434, 8.998, 8.453], [0.747, 5.16, 5.39], [6.476, 0.709, 13.62], [3.81, 9.864, 6.029], [8.486, 8.259, 10.708], [10.321, 0.725, 14.084], [5.817, 8.852, 12.626], [2.356, 1.982, 11.997], [7.202, 4.192, 7.44], [10.064, 4.243, 6.051], [9.191, 5.363, 16.714], [4.448, 5.255, 11.121], [5.148, 2.332, 8.792], [7.341, 6.294, 5.841], [0.371, 0.977, 8.656], [1.956, 3.58, 12.159], [2.313, 0.097, 10.374], [2.702, 7.331, 5.517], [9.688, 4.899, 7.503], [8.979, 2.593, 8.476], [5.714, 4.137, 5.424], [0.076, 7.073, 9.634], [0.462, 3.783, 11.562], [7.974, 4.773, 9.727], [9.943, 1.676, 7.525], [4.546, 6.493, 12.173], [5.21, 1.019, 7.806], [4.589, 0.476, 11.765], [9.924, 0.382, 25.004], [1.655, 9.515, 14.695], [7.772, 7.559, 17.046], [1.175, 2.775, 22.988], [2.928, 4.193, 23.469], [1.175, 1.53, 24.576], [8.181, 6.775, 24.579], [6.478, 3.142, 17.615], [6.427, 4.194, 23.469], [8.298, 5.123, 20.721], [0.779, 1.171, 20.186], [9.8, 3.553, 17.629], [5.53, 1.944, 16.303], [4.546, 9.884, 20.877], [4.205, 1.201, 20.503], [8.186, 8.024, 22.997], [6.421, 2.254, 19.331], [1.177, 5.303, 23.189], [9.928, 9.439, 23.482], [1.178, 8.024, 22.996], [1.051, 2.957, 20.852], [6.519, 4.26, 21.315], [9.931, 8.071, 24.958], [2.926, 8.073, 24.952], [8.176, 1.528, 24.574], [2.925, 2.825, 24.944], [4.517, 3.979, 18.787], [4.274, 5.986, 16.336], [9.926, 2.824, 24.949], [4.676, 0.054, 23.185], [3.289, 7.637, 15.474], [1.724, 6.135, 20.488], [6.503, 9.447, 21.365], [6.263, 4.887, 16.349], [5.034, 3.014, 20.518], [2.754, 5.045, 19.264], [4.678, 5.307, 23.181], [7.088, 0.024, 11.054], [6.424, 2.824, 24.94], [10.338, 1.522, 17.518], [2.924, 9.441, 23.478], [1.006, 7.843, 20.921], [2.931, 5.63, 24.997], [5.429, 6.581, 17.886], [8.178, 0.051, 23.19], [8.457, 4.286, 18.984], [7.06, 6.898, 20.147], [2.933, 3.746, 21.053], [2.926, 0.384, 25.0], [9.901, 9.392, 16.601], [1.174, 0.052, 23.191], [4.674, 2.781, 22.986], [6.426, 9.442, 23.478], [4.896, 8.769, 19.263], [6.428, 5.631, 24.996], [4.315, 6.249, 20.267], [8.182, 2.775, 22.988], [8.179, 5.304, 23.185], [8.265, 8.512, 20.838], [0.659, 0.687, 15.808], [4.675, 1.53, 24.57], [4.679, 6.777, 24.576], [9.927, 5.629, 25.002], [9.928, 4.19, 23.474], [9.502, 6.852, 20.82], [1.178, 6.776, 24.58], [9.924, 4.042, 21.347], [6.429, 8.073, 24.949], [9.998, 9.357, 21.339], [4.677, 8.029, 22.993], [6.424, 0.384, 24.998], [0.229, -0.074, 18.803], [4.218, -0.257, 14.854], [4.449, 2.406, 13.94], [9.722, 4.391, 13.783], [1.068, 3.837, 18.974], [0.634, 10.242, 12.391], [8.253, 3.463, 11.801], [1.961, 3.978, 13.7], [8.658, 9.585, 19.005], [7.153, 6.368, 15.867], [8.194, 2.798, 16.819], [5.224, 1.304, 14.762], [2.736, 6.313, 17.662], [1.677, -0.354, 17.35], [5.428, 7.139, 19.459], [1.399, 8.01, 16.933], [7.289, -0.277, 16.581], [0.466, 6.755, 15.2], [2.111, 1.996, 15.525], [8.274, 6.312, 14.601], [2.753, 9.144, 21.313], [0.64, 4.09, 15.98], [5.79, 7.055, 15.208], [8.302, 9.215, 17.258], [0.801, 8.46, 19.02], [9.913, 5.493, 15.167], [3.201, 8.976, 14.395]]}, "notes_on_the_results": {"known_limit": "Where our DFT code holds a lanthanide's 4f shell in the core, it uses pslibrary's PAW files with an added f projector. That projector was set by agreement with VASP, so a repeat in VASP isn't wholly independent. "}, "run_times": ["melt and quench of 2 cells with the learned potential PET-MAD, 64 runs (170 atoms): 2,067 to 5,485 s each on 4 vCPUs (AMD EPYC, Intel Xeon).", "r²SCAN relaxation in our DFT code, 127 runs (170 atoms): 118 to 1,572 s each on 16 vCPUs (AMD EPYC, Intel Xeon).", "HSE06 single point in our DFT code, 4 runs (170 atoms): 917 to 1,765 s each on 16 vCPUs (AMD EPYC, Intel Xeon)."]}